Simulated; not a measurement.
{"property": "capture of carriers at a defect's level", "host": "crystalline InGaZnO₄, with Ga and Zn ordered in rows", "formula": "InGaZnO4", "space_group": "P2/m", "defect": "Mg on a site of Zn next to a vacancy of Ga", "symbol": "Mg_Zn–v_Ga", "level": "(0/-1)", "series": ["Capture at the levels of Mg_Zn–v_Ga in crystalline InGaZnO₄, with Ga and Zn ordered in rows", "Capture at the (0/-1) level of Mg_Zn in crystalline InGaZnO₄, with Ga and Zn ordered in rows, alone and with a neighbouring defect", "Capture at the (0/-1) level of v_Ga in crystalline InGaZnO₄, with Ga and Zn ordered in rows, alone and with a neighbouring defect"], "method": "Every value is calculated by DFT, and not measured, in our plane-wave PAW DFT code. Each is under its method's name: the screened hybrid HSE06; DD-r²SCAN, which is r²SCAN with a share of 1/ε∞ = 0.247 of unscreened exact exchange; the middle-range hybrid HISS; or plain r²SCAN, whose gap is too narrow. The cell has 168 sites, on r²SCAN's lattice, with one mean-value k-point and smooth cutoffs centred on 510 eV (HSE06 and HISS) and 540 eV (DD-r²SCAN and r²SCAN). Each charge's start came from a search of many sites, shapes and spins in r²SCAN and HSE06, on an earlier build. HSE06 relaxed those starts. To find two states that a downhill path joins, one charge's structure is then given the other charge and relaxed. Each method relaxed both states at those spins, and followed each along the line through the minima, with closed shells kept unpolarised. Lower electronic states were searched for at both minima's structures, and not at the other points. The points take a looser SCF tolerance than the default, which moved a test's energy by under 0.2 meV. Where the carrier leaves its orbital on the defect, the difference of the two curves is extended as a straight line. Levels have Kumagai and Oba's correction (Phys. Rev. B 89, 195205), and count from that method's own band edges. The ions beyond the cell are added, as a second vibration that a point charge displaces, to the relaxation energies, Huang–Rhys factors, light, barriers and cross-sections. Cross-sections follow Alkauskas, Yan and Van de Walle (Phys. Rev. B 90, 075202), on each method's anharmonic curves. All take HSE06's electron–phonon coupling with the bands within 26 meV of the edge, uncorrected for the cell's charge, and a point charge's Sommerfeld factor at HSE06's harmonic mean mass. That analysis is by our own code. There is no spin–orbit coupling, dispersion term, vibrational entropy or narrowing of the gap by vibrations.", "lab_check": {"result": "This kind missed most of the marks that were set before it was compared with measurements. Only its levels passed. The figures are HSE06's, mostly for Si, Ge and GaN, and no gate oxide or silicon nitride was checked.", "levels": "Passed in HSE06 and DD-r²SCAN, and missed in the other two. 55 of 57 were found, and missed by 0.13 eV on average (10% of the gap), and by up to 0.67. DD-r²SCAN's missed by 0.13, HISS's by 0.18 and r²SCAN's by 0.28. Differences within a host missed by 0.14 eV, which is 90% of their mean size, though those over 0.2 eV had the right sign in 93% of pairs. The only three in oxides (Ga₂O₃ and ZnO) were all about 0.4 eV too shallow (34 to 71% of their depth). HSE06's gaps of GaN and AlN are 8% too narrow, and the other hybrids' 5 to 16% too wide. Oxides' gaps may be further off.", "relaxation_energies": "Missed. 20 were too large by 0.17 eV on average (53% of the measured mean), as an offset and not a factor, and the other hybrids' were larger still. In GaN about 0.07 eV of that comes from how the measured ones are defined. Changes within a host were good to 28%, and those over 0.1 eV had the right sign in 96% of pairs. Ten phonon energies were 37% too low, largely as they leave out the ions beyond the cell.", "light": "Missed. All 16 energies were too low, by 0.45 eV on average (17%; DD-r²SCAN's missed by 12% and HISS's by 11%) and by up to 1.3 in ZnO, though changes over 0.2 eV within a host all had the right sign. Ten widths in GaN were within 11% on average, but their order was unreliable.", "cross_sections": "Missed badly. 30 of 44 got a value. The 16 that release under three times their relaxation energy were off by a median factor of 10, and by up to 10⁵. The other 14 were off by a median factor of about 6,000, and by up to 10¹⁰ or more, nearly all too low, as were all 7 at attractive centres.", "barriers": "Missed. The cross-sections' own had a value for only 11, which missed by 0.02 eV on average, or as much as their size. Of the 16 classical barriers on the curves, 8 were under 0.1 eV, and the rest were 0.12 to 2.3 eV. So a high barrier or a small cross-section here doesn't show that the real capture is slow."}, "known_error": "A random sample, of 69 levels of 25 defects, was repeated in HSE06 in a cell about twice as large, at one k-point. In gaps over 2 eV the levels moved by 0.3% of the gap on average, the relaxation energies by 1.5% of their mean and the barriers by 5% of theirs. In narrower gaps those were 1.3%, 7% and 27%, the last mostly in a few cases. Cross-sections typically moved under twofold, but at worst by over 10⁵ (in Ge). By the later, fuller set of those repeats, about one in nine distances between the minima, and one in seven Huang–Rhys factors, moved by 10% or more. Searching 26 crossings in all coordinates changed their barriers by about 20% of their mean, and lowered 5 by over 0.1 eV. In a small cell, VASP's HSE06 repeated 172 sums of the two relaxation energies to 0.3% of their mean in the wider gaps, and to 0.5% in the narrower. In one more it ended in another electronic state, and was 55% higher. A barrier that rests on an extended curve is rough. Searching 61 defects again, with three times the random moves, found a lower state at 7 of their 183 stable charges (4%).", "definitions": "Q is the mass-weighted distance along the straight line from the higher charge's minimum (x = 0) to the lower's (x = 1). A charge's relaxation energy is its energy at the other's structure above its own minimum. Its phonon energy is from the cell's curvature along Q about that minimum, and its Huang–Rhys factor counts the phonons in its relaxation. A barrier on the curves is the least classical energy at which the two states meet, with the carrier at its band's edge. Tunnelling or a crossing off the line can make a real activation energy far lower, and a repulsive centre's field adds to it. Marcus's is (released − λ)²/4λ, for the mean relaxation energy λ, where the two are within twofold. A capture is inverted if it releases more than the final charge's relaxation energy. Light's energies are vertical ones, between the level and that band's edge. They're given where they lie in the gap and both charges keep the carrier on the defect, and don't show that it glows. A width is at half height, for a Gaussian. It takes one vibration along the line for all those in the cell, and so is narrower than they would give wherever soft and stiff ones both take part. A cross-section is for direct capture by many phonons alone, into one final structure, and is the coefficient over √(3kT/m), with the density-of-states mass. It leaves out capture through excited or hydrogen-like states, other vibrations, Auger capture and light, so a real one can be far larger. The carrier is taken to be in its band, though many oxides trap holes by themselves. A host's atom between the sites, with an empty site beside it, has sometimes just swung aside by about 1 Å, with its bonds whole. A small v is a vacancy.", "notes_with_values_in_HSE06_unless_they_name_another_method": ["Some of these results are doubtful; see the notes after them."], "band_gap_eV": {"HSE06": 3.02, "DD-r²SCAN": 4.08, "HISS": 4.04, "r²SCAN": 1.79}, "level_above_valence_band_eV": {"HSE06": 1.9, "DD-r²SCAN": 2.48, "HISS": 2.46, "r²SCAN": 0.85}, "distance_between_the_minima_u½Å": {"HSE06": 4.19, "DD-r²SCAN": 3.84, "HISS": 3.35, "r²SCAN": 4.9}, "longest_move_of_an_atom_Å": {"HSE06": 0.34, "DD-r²SCAN": 0.32, "HISS": 0.25, "r²SCAN": 0.41}, "part_of_each_relaxation_energy_from_ions_beyond_the_cell_eV": 0.26, "states": [{"charge": 0, "net_spin_μB": 1, "structure_in_HSE06": "One Mg lies on a 5-fold site of Zn, with 5 O at 1.95 to 2.09 Å. One O lies between the sites, with 1 O at 1.31 Å and 1 In at 2.33 Å. A 4-fold site of O is empty, 4.73 Å from the Mg and 1.10 Å from the O. A 5-fold site of Ga is empty, 3.06 Å from the Mg and 1.44 Å from the O. The two empty sites are 1.94 Å apart. Those two atoms are 4.29 Å apart.", "relaxation_energy_eV": {"HSE06": 1.38, "DD-r²SCAN": 1.5, "HISS": 1.58, "r²SCAN": 0.77}, "phonon_energy_meV": {"HSE06": 25, "DD-r²SCAN": 28, "HISS": 32, "r²SCAN": 19}, "Huang_Rhys_factor": {"HSE06": 48.0, "DD-r²SCAN": 48.0, "HISS": 44.0, "r²SCAN": 31.0}}, {"charge": -1, "net_spin_μB": 0, "structure_in_HSE06": "One Mg lies on a 5-fold site of Zn, with 5 O at 1.95 to 2.09 Å. A 5-fold site of Ga is empty, 3.07 Å from the Mg. Of the host's other atoms, these have drawn together: O–O from 2.91 to 1.47 Å.", "relaxation_energy_eV": {"HSE06": 1.55, "DD-r²SCAN": 1.62, "HISS": 1.68, "r²SCAN": 1.34}, "phonon_energy_meV": {"HSE06": 25, "DD-r²SCAN": 28, "HISS": 33, "r²SCAN": 20}, "Huang_Rhys_factor": {"HSE06": 55.0, "DD-r²SCAN": 52.0, "HISS": 46.0, "r²SCAN": 58.0}}], "electron_capture": {"reaction": "Mg_Zn–v_Ga(0) + e⁻ → Mg_Zn–v_Ga(-1)", "centre": "neutral", "energy_released_eV": {"HSE06": 1.12, "DD-r²SCAN": 1.6, "HISS": 1.59, "r²SCAN": 0.94}, "barrier_on_the_curves_eV": {"HSE06": 0.03, "DD-r²SCAN": 0.0, "HISS": 0.0, "r²SCAN": 0.03}, "Marcus's_barrier_eV": {"HSE06": 0.02, "DD-r²SCAN": 0.0, "HISS": 0.0, "r²SCAN": 0.0}, "absorbed_light_that_frees_the_carrier_eV": {"HSE06": 2.5, "DD-r²SCAN": 3.1, "HISS": 3.16, "r²SCAN": 1.71}, "doubts_on_the_cross_section": "In HSE06 and r²SCAN the curves cross close to the minimum at which the coupling was taken, where a coupling that is linear in the move vanishes, so the cross-section may be off tenfold or more, mostly by being too small.", "direct_multiphonon_cross_section_at_300_K_cm²": {"HSE06": 4.2e-17, "r²SCAN": 8.8e-17}, "in_HSE06": {"coupling_eV_per_u½Å": 0.018, "coupling_taken_at": "Mg_Zn–v_Ga(0)", "Sommerfeld_factor_at_300_K": 1.0, "coefficient_at_300_K_cm³_per_s": 9.9e-10, "cross_section_cm²": {"150 K": 3.6e-17, "450 K": 4.3e-17}, "its_activation_energy_near_300_K_eV": 0.0}}, "hole_capture": {"reaction": "Mg_Zn–v_Ga(-1) + h⁺ → Mg_Zn–v_Ga(0)", "centre": "attractive", "energy_released_eV": {"HSE06": 1.9, "DD-r²SCAN": 2.48, "HISS": 2.46, "r²SCAN": 0.85}, "barrier_rests_on_an_extended_curve_in": "HSE06, DD-r²SCAN, HISS and r²SCAN", "barrier_on_the_curves_eV": {"HSE06": 0.04, "r²SCAN": 0.0}, "Marcus's_barrier_eV": {"HSE06": 0.03, "DD-r²SCAN": 0.14, "HISS": 0.11, "r²SCAN": 0.01}, "emitted_light_eV": {"HSE06": 0.52, "DD-r²SCAN": 0.98, "HISS": 0.88, "r²SCAN": 0.08}, "its_width_at_0_K_eV": {"DD-r²SCAN": 0.48, "HISS": 0.54}, "doubts_on_the_cross_section": "An attractive centre often captures much faster through its hydrogen-like states. A value over 2.1e-14 cm² passes what s-wave scattering allows at 300 K, so it only shows that the capture is very fast.", "direct_multiphonon_cross_section_at_300_K_cm²": {"HSE06": 5.6e-15, "DD-r²SCAN": 3.9e-17, "HISS": 1.9e-16, "r²SCAN": 3.3e-14}, "its_range_among_the_hybrids_in_decades": 2.2, "in_HSE06": {"coupling_eV_per_u½Å": 0.004, "coupling_taken_at": "Mg_Zn–v_Ga(0)", "Sommerfeld_factor_at_300_K": 18.0, "coefficient_at_300_K_cm³_per_s": 4.5e-08, "cross_section_cm²": {"150 K": 7.4e-15, "450 K": 4.6e-15}, "its_activation_energy_near_300_K_eV": -0.01}}, "agreement_between_methods": {"the_level_lies": {"in the gap's upper half": "HSE06, DD-r²SCAN and HISS", "in the gap's lower half": "r²SCAN"}, "the_lower_barrier_on_the_curves_is": {"neither, within 0.05 eV or both too high": "HSE06 and r²SCAN", "the electron's": "DD-r²SCAN and HISS"}, "the_electron's_capture_is": {"not inverted": "HSE06, DD-r²SCAN, HISS and r²SCAN"}, "the_hole's_capture_is": {"inverted": "HSE06, DD-r²SCAN, HISS and r²SCAN"}, "range_of_λ_among_the_hybrids_as_percent_of_its_mean": 11}, "atoms_in_HSE06": {"orbital_that_takes_the_carrier": "By Löwdin's projections at x = 0.5 and one k-point, which can make like atoms differ, it has 43% on O1 (mostly p) and 39% on O2 (mostly p), and 0% on the half of the atoms that is furthest from the defect.", "bonds_and_near_distances_that_change_most_Å_from_0_to_-1": ["O3–O1 3.744 → 4.085", "In1–O1 2.333 → 2.106", "O5–O1 3.050 → 3.230", "O2–O1 1.306 → 1.471", "Zn1–O2 2.167 → 2.032", "O8–O1 3.065 → 3.181", "Zn1–O11 2.001 → 2.106", "O2–Zn2 2.109 → 2.026", "Zn2–O12 1.997 → 2.078"], "shortest_distances_between_a_vacancy's_neighbours_Å": ["O–O 1.31 → 1.47 (2.91 in the perfect crystal)", "O–O 3.04 → 3.09 (2.72 in the perfect crystal)", "O–O 3.08 → 3.14 (2.72 in the perfect crystal)", "O–O 3.07 → 3.18 (2.85 in the perfect crystal)", "O–O 3.09 → 3.19 (2.61 in the perfect crystal)", "O–O 3.05 → 3.23 (2.85 in the perfect crystal)"], "columns": "atom | place at x = 0, in Å from the defect's middle | move to x = 1, in Å | moments at x = 0 and 1, in μB | Bader charges likewise", "nearest_atoms": ["Mg1 | -1.42 0.58 -2.56 | -0.02 0.00 0.00 | 0.00 0.00 | 1.75 1.75", "O1 | 0.91 0.12 1.00 | -0.06 -0.14 0.30 | 0.51 0.00 | -0.35 -0.71", "O2 | 1.68 0.46 0.00 | -0.10 -0.05 0.10 | 0.39 0.00 | -0.45 -0.70", "O3 | 0.32 -0.29 -2.67 | -0.03 -0.02 -0.06 | 0.01 0.00 | -1.40 -1.40", "O4 | -1.35 2.57 -2.53 | 0.00 0.00 0.01 | 0.00 0.00 | -1.42 -1.42", "O5 | -1.62 0.77 -0.57 | -0.04 0.01 -0.01 | 0.00 0.00 | -1.38 -1.38", "O6 | -3.18 -0.46 -2.54 | -0.02 0.01 0.00 | 0.00 0.00 | -1.41 -1.41", "O7 | -1.50 0.56 -4.66 | -0.01 0.01 0.00 | 0.00 0.00 | -1.35 -1.35", "O8 | 0.29 -2.47 -0.50 | -0.01 -0.07 -0.03 | 0.01 0.00 | -1.30 -1.31", "In1 | 2.06 0.67 2.96 | -0.03 0.00 -0.05 | 0.02 0.00 | 1.97 1.97", "In2 | -1.51 0.67 3.00 | 0.09 -0.01 -0.14 | 0.00 0.00 | 1.94 1.95", "In3 | 0.26 -2.42 3.00 | 0.04 0.08 -0.14 | 0.00 0.00 | 1.94 1.95", "O9 | 0.27 1.46 3.78 | -0.01 0.04 0.04 | 0.01 0.00 | -1.29 -1.30", "O10 | 1.83 -1.27 3.81 | 0.03 -0.02 0.03 | 0.00 0.00 | -1.30 -1.30", "Zn1 | 1.87 2.61 -0.12 | -0.05 -0.20 0.07 | 0.02 0.00 | 1.37 1.35", "Zn2 | 3.59 -0.42 -0.06 | -0.15 0.03 0.03 | 0.01 0.00 | 1.36 1.35", "O11 | 3.63 3.52 -0.36 | -0.03 -0.03 -0.01 | 0.00 0.00 | -1.34 -1.34", "O12 | 5.26 0.64 -0.34 | -0.04 0.00 -0.01 | 0.00 0.00 | -1.34 -1.34"]}, "curves_in_HSE06": {"columns": "x | Q in u½Å | the cell's energy in eV above its own minimum, of Mg_Zn–v_Ga(0) | of Mg_Zn–v_Ga(-1). Brackets mark a point that the curve leaves out, as one charge's electrons are changing their state there or before it, and a dash one that wasn't obtained.", "points": ["-1.35 | -5.64 | 2.591 | –", "-1.00 | -4.17 | 1.404 | (4.239)", "-0.66 | -2.76 | 0.607 | (3.201)", "-0.33 | -1.38 | 0.149 | 2.217", "0.00 | 0.00 | 0.000 | 1.290", "0.25 | 1.05 | 0.081 | 0.731", "0.50 | 2.09 | 0.317 | 0.327", "0.75 | 3.14 | 0.684 | 0.082", "1.00 | 4.19 | (1.116) | 0.000", "1.33 | 5.55 | (1.517) | 0.142", "1.67 | 6.99 | – | 0.602", "2.02 | 8.46 | – | 1.401", "2.39 | 10.00 | – | 2.599"]}, "host_crystal": {"primitive_cell_Å": ["6.6346 0.0248 0.0275", "-1.6479 2.8543 0.0000", "1.6985 0.9806 8.6074"], "supercell_matrix": [[-2, -3, 1], [0, 3, -1], [-1, -3, -1]], "nearest_image_Å": 13.2, "means_over_directions_in_r²SCAN": {"optical_permittivity": 4.05, "static_permittivity": 11.9, "mean_longitudinal_optical_phonon_meV": 70}, "masses_of_one_band_and_valley_in_HSE06": {"electron": {"density_of_states": 0.25, "harmonic_mean": 0.25}, "hole": {"density_of_states": 2.1, "harmonic_mean": 1.7}}}, "notes_on_the_results": {"notes_with_values_in_HSE06_unless_they_name_another_method": ["Mg_Zn–v_Ga(-1) is never the lowest charge (a negative U), by at least 0.22 eV: 0 and -3 are equal at 1.68 eV from the valence band's edge.", "The search for starts, in HSE06 or r²SCAN, met a state a little under its own lowest Mg_Zn–v_Ga(-1), at this charge or another, in which the host had rearranged further or another defect had formed. That state wasn't taken as a start.", "In r²SCAN the search's lowest Mg_Zn–v_Ga(-1) had a net spin of 2 μB, but that method's values here are at HSE06's spin.", "In HSE06 the carrier changes its orbital on the defect between the minima. The curves keep to one orbital, so barriers beyond that change are less sure."]}, "run_times": ["HSE06 relaxation and search for lower electronic states in our DFT code, 3 runs (167 atoms): 25 to 64 s each on one H100.", "HSE06 in our DFT code: both charges' relaxations, the points of both curves, and the searches for lower electronic states (167 atoms): 269 s on one H100.", "HSE06 relaxation of the perfect supercell, and band edges in the primitive cell, in our DFT code (168 atoms): 20 s on one H200.", "HSE06 electron–phonon couplings with the band edges in our DFT code (167 atoms): 192 s on one H100.", "DD-r²SCAN in our DFT code: both charges' relaxations, the points of both curves, and the searches for lower electronic states (167 atoms): 345 s on one H100.", "DD-r²SCAN relaxation of the perfect supercell, and band edges in the primitive cell, in our DFT code (168 atoms): 27 s on one H200.", "HISS in our DFT code: both charges' relaxations, the points of both curves, and the searches for lower electronic states (167 atoms): 354 s on one H100.", "HISS relaxation of the perfect supercell, and band edges in the primitive cell, in our DFT code (168 atoms): 41 s on one H200.", "r²SCAN in our DFT code: both charges' relaxations, the points of both curves, and the searches for lower electronic states (167 atoms): 1,251 s on 32 vCPUs (Intel Xeon 6975P-C).", "r²SCAN relaxation of the perfect supercell, and band edges in the primitive cell, in our DFT code (168 atoms): 18 s on 32 vCPUs (AMD EPYC)."]}